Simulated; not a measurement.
{"subject": "A step of wet etching: the Ge–Si bond of GeH₂(SiH₃)–SiH₃, attacked in water by two HF, with 3 further water molecules", "context": "The cluster is a free molecule that stands for one site of SiGe, with no lattice to hold it. The etchant is met in concentrated HF. Clusters and etchants are crossed systematically, so this needn't be a workable etch, and one step's rate isn't a film's etch rate.", "cluster_smiles": "[SiH3][GeH2:1][SiH3:2]", "etchant_smiles": "[FH:3].F", "numbered_atoms": "1 is the centre, 2 leaves it, and 3 or an atom like it attacks. Protons on N, O, S and halogens are free to move, so the names are of the starting forms.", "total_charge": 0, "method": {"search": "A learned potential (OrbMol-v2), with a correction for the solvent that we fitted to DFT, searched at random for the complexes, intermediates and saddles, with protons passing directly or by way of the other molecules. It kept only paths on which the named etchant breaks the named bond, though a water may bind the centre too, and which leave the cluster's other bonds whole. So an attack by another of the molecules, on another bond or on a capping group may be faster. Most of that search ran on a quicker network that we taught to copy the potential, which then refined the lowest. All structures are closed shells, so no path by way of radicals, or of the solid's own electrons and holes, was searched.", "structures_and_vibrations": "B3LYP-D4 in PySCF, in a C-PCM continuum of water with SMD's radii (but at least 2 Å for metals), then converged the lowest candidates, followed each saddle downhill to both its ends by relaxations in short steps, and gave the vibrations, by differences of its forces. Its basis is def2-SVP on H to F, and def2-TZVP on heavier atoms without the main groups' f functions, with diffuse functions on N, chalcogens and halogens. Every structure, vibration and energy here is from DFT or beyond. ", "energies": "Final energies are single points by PySCF, in the def2-TZVPD basis with density fitting, in SMD's continuum of water at 25 °C, with SMD18's radii for Br and I and at least 2 Å for each metal. Elements past Kr have def2's scalar-relativistic core potentials, and there is no other relativity, no spin–orbit coupling and no counterpoise correction. The second continuum is C-PCM, with 1.2 times the van der Waals radii (1.32 Å for H, and at least 2.4 Å for metals) and no surface tensions. The values in a vacuum are on the same structures. There most ions with two or more negative charges don't bind their last electrons, which only the basis holds in. CCSD(T) is a composite estimate of its basis limit in a vacuum, with ωB97M-V's solvation energy added: Hartree–Fock in quadruple zeta, MP2's correlation extrapolated from triple and quadruple zeta (both by PySCF), and Psi4's DLPNO-CCSD(T) less its local MP2 in triple zeta, with its normal cut-offs, but for a tight one on pairs and looser ones on triples. The bases are jun-cc-pV(n+d)Z for H, B to F and Al to Cl, cc-pwCVnZ for the d block, and aug-cc-pwCVnZ less its highest diffuse shell for the heavier p block, with core potentials from Cu on. The d block's outer cores and the heavier p block's d shells are correlated, and other cores are frozen. On 14 small reactions of ours, the local approximation was 0.014 eV (0.6% of their mean size) from canonical CCSD(T) on average, and at most 0.04 eV (3%), and bound every complex a little too weakly.", "charges_and_bond_orders": "Charges, Wiberg's bond orders (both in intrinsic atomic orbitals) and frontier levels are ωB97M-V's in SMD. Atoms are numbered by their lines in that point's own structure, and angles are in degrees.", "free_energies": "A free energy adds to each method's energy the zero-point and thermal terms of a rigid rotor and harmonic oscillator, with Grimme's free-rotor entropy for soft modes, at 1 mol/L. Each state is the lowest arrangement that was found for it, with no symmetry number or entropy of conformers, so values are for one bond. Changes of conformer and of hydrogen bonds, the moves of protons away from an intermediate's centre or within the reactants' and products' complexes, and a metal's uptake of water are all taken to be fast.", "barriers_and_rates": "The barrier is the largest rise in free energy along the path, from the separate reactants, their complex, or any intermediate that is reached before that rise's top. B3LYP-D4, with estimated thermal terms, judges which minima off the path are so reached. But where such a minimum seemed deep enough to raise the barrier, and its way in lay within about 30 kJ/mol of that top, ωB97M-V at 25 °C settles it for all methods. Every method's barrier is along the path that is lowest by ωB97M-V, which needn't be its own lowest. Rates are Eyring's, with no tunnelling or recrossing. The continuum is that of pure water at 25 °C at every temperature, which is a rough stand-in for a hot or concentrated bath, and its own entropy is counted in the energy. Bringing molecules together costs a gas's entropy here, so a barrier from the separate reactants probably grows too fast with temperature, by roughly 15 kJ/mol in 100 K, and these rates give no reliable activation energy."}, "known_errors": "These calculations missed their check against measurements, in every method. On 31 measured rates of molecules in water, ωB97M-V's barriers are 13 kJ/mol (17%) off on average, which is over a hundredfold in rate. It orders 49 of 53 clearly different pairs of molecules' rates rightly, but its differences are about as far off as the measured ones are large. Against 19 etch rates of Si, Ge and their compounds, each taken as one site's barrier, it's 27 kJ/mol (30%) off, and orders only 16 of 21 clear pairs rightly, so it doesn't predict selectivities. Its 22 activation energies are 30 kJ/mol (51%) too low on average. No molecule tested an oxidation, fluoride's attack on Si, or any bond of Si or Ge but Si–O, and nothing tested HfO₂, ZrO₂, a low-k film or any III–V compound but AlN. For bonds of Ge, ωB97M-V rightly makes SiGe slower than Si in TMAH, but with a barrier 40 kJ/mol (46%) too high. That of Ge in H₂O₂ is 57 (83%) too high, which wrongly makes it slower than Si there, though it really etches far faster. In our own tests, three new searches in place of the one, with an earlier and less thorough way of following them up, moved 102 barriers by 4 kJ/mol (6%) on average, 13 of them by over 10, and by at most 26. Converging and vibrating the structures again in a triple-zeta basis on every atom moved 21 smaller cases' barriers by 1.2 kJ/mol (1.4%) on average, and by at most 4. The forces leave out the grid's response. Adding it, on a finer grid, moved 34 structures' free energies by 0.3 kJ/mol on average (0.4% of a typical barrier), and by at most 3.", "separate_reactants": {"about": "The zero of every level is the cluster alone at 1 mol/L, and the etchant together with its waters at 1 mol/L, each in the continuum. That leaves out the coming together of HF and HF from a dilute bath, whose free energy is +4 kJ/mol by ωB97M-V at 1 mol/L, from three waters round each.", "cluster": {"centre": "Ge2", "centre's_charge": 0.05, "centre's_neighbours": [{"atoms": "Ge2–Si3", "group": "SiH₃, which leaves", "length_ang": 2.391, "bond_order": 1.0, "charge": 0.44}, {"atoms": "Ge2–Si1", "group": "SiH₃", "length_ang": 2.391, "bond_order": 1.0, "charge": 0.44, "angle_from_the_leaving_atom": 111}, {"atoms": "Ge2–H7", "group": "H", "length_ang": 1.545, "bond_order": 0.97, "charge": -0.07, "angle_from_the_leaving_atom": 109}, {"atoms": "Ge2–H8", "group": "H", "length_ang": 1.545, "bond_order": 0.97, "charge": -0.07, "angle_from_the_leaving_atom": 109}], "highest_filled_eV": -9.633, "lowest_empty_eV": 1.108}, "etchant_with_its_waters": {"molecules": "2 HF + 3 H₂O", "highest_filled_eV": -11.835}}, "mechanism": "direct: no adduct of the new group was found to lie on the path", "lowest_path_found": [{"point": "the reactants' complex", "molecules": "GeSi₂H₈ + 2 HF + 3 H₂O", "free_energy_at_25_C_kJ_per_mol": {"ωB97M-V": 31.2, "PBE0-D3(BJ)": 29.5, "r²SCAN-D4": 30.1, "LC-ωPBE-D3(BJ)": 29.1, "ωB97M-V in C-PCM": 42.2}, "energy_without_thermal_terms_by_ωB97M-V_kJ_per_mol": -21.2, "centre": "Ge2", "centre's_charge": 0.04, "centre's_neighbours": [{"atoms": "Ge2–Si3", "group": "SiH₃, which leaves", "length_ang": 2.391, "bond_order": 1.0, "charge": 0.43}, {"atoms": "Ge2–Si1", "group": "SiH₃", "length_ang": 2.392, "bond_order": 1.0, "charge": 0.43, "angle_from_the_leaving_atom": 111}, {"atoms": "Ge2–H12", "group": "H", "length_ang": 1.546, "bond_order": 0.97, "charge": -0.07, "angle_from_the_leaving_atom": 109}, {"atoms": "Ge2–H13", "group": "H", "length_ang": 1.541, "bond_order": 0.97, "charge": -0.07, "angle_from_the_leaving_atom": 109}]}, {"point": "saddle 1", "what": "Between the two ends of its descents, Ge2–F4 forms, Ge2–Si3 breaks, H17 moves from F4 to O6, H18 moves from F5 to Si3, H19 moves from O6 to O7 and H21 moves from O7 to F5.", "unstable_mode_per_cm": "409i", "that_mode_mostly_changes": ["Si3–H18", "F5–H18"], "free_energy_at_25_C_kJ_per_mol": {"ωB97M-V": 178.8, "PBE0-D3(BJ)": 181.7, "r²SCAN-D4": 171.8, "LC-ωPBE-D3(BJ)": 188.5, "ωB97M-V in C-PCM": 196.6}, "energy_without_thermal_terms_by_ωB97M-V_kJ_per_mol": 133.5, "centre": "Ge2", "centre's_charge": 0.57, "centre's_neighbours": [{"atoms": "Ge2–Si3", "group": "SiH₃, which leaves", "length_ang": 3.132, "bond_order": 0.23, "charge": 0.03}, {"atoms": "Ge2–Si1", "group": "SiH₃", "length_ang": 2.391, "bond_order": 0.97, "charge": 0.45, "angle_from_the_leaving_atom": 91}, {"atoms": "Ge2–F4", "group": "F", "length_ang": 1.926, "bond_order": 0.43, "charge": -0.6, "hydrogen_bonds_accepted": 1, "angle_from_the_leaving_atom": 172}, {"atoms": "Ge2–H12", "group": "H", "length_ang": 1.528, "bond_order": 0.94, "charge": -0.08, "angle_from_the_leaving_atom": 86}, {"atoms": "Ge2–H13", "group": "H", "length_ang": 1.536, "bond_order": 0.94, "charge": -0.07, "angle_from_the_leaving_atom": 74}], "other_changing_bonds": [{"atoms": "Si3–H18", "length_ang": 1.915, "bond_order": 0.44}, {"atoms": "F5–H18", "length_ang": 1.119, "bond_order": 0.42}, {"atoms": "F5–H21", "length_ang": 1.741, "bond_order": 0.08}, {"atoms": "O6–H19", "length_ang": 1.038, "bond_order": 0.63}, {"atoms": "O7–H19", "length_ang": 1.513, "bond_order": 0.2}]}, {"point": "the products' complex", "molecules": "GeSiH₅F + SiH₄ + HF + 3 H₂O", "free_energy_at_25_C_kJ_per_mol": {"ωB97M-V": 19.7, "PBE0-D3(BJ)": 40.7, "r²SCAN-D4": 31.3, "LC-ωPBE-D3(BJ)": 30.7, "ωB97M-V in C-PCM": 30.7}, "energy_without_thermal_terms_by_ωB97M-V_kJ_per_mol": -22.8, "centre": "Ge2", "centre's_charge": 0.69, "centre's_neighbours": [{"atoms": "Ge2–Si3", "group": "SiH₄, which leaves", "length_ang": 4.067, "bond_order": 0, "charge": 0.59}, {"atoms": "Ge2–Si1", "group": "SiH₃", "length_ang": 2.4, "bond_order": 0.97, "charge": 0.42}, {"atoms": "Ge2–F5", "group": "F", "length_ang": 1.837, "bond_order": 0.56, "charge": -0.58, "hydrogen_bonds_accepted": 1}, {"atoms": "Ge2–H12", "group": "H", "length_ang": 1.537, "bond_order": 0.95, "charge": -0.07}, {"atoms": "Ge2–H13", "group": "H", "length_ang": 1.535, "bond_order": 0.94, "charge": -0.09}], "imaginary_modes_counted_as_real_per_cm": ["33i", "14i"]}], "barrier": {"at_25_C_kJ_per_mol": {"ωB97M-V": 178.8, "PBE0-D3(BJ)": 181.7, "r²SCAN-D4": 171.8, "LC-ωPBE-D3(BJ)": 188.5, "ωB97M-V in C-PCM": 196.6}, "range_over_the_methods_kJ_per_mol": 24.8, "that_range_as_percent_of_ωB97M-V's_barrier": 14, "by_ωB97M-V_it_runs": "from the separate reactants to saddle 1", "its_parts_by_ωB97M-V_kJ_per_mol": {"energy_in_a_vacuum": 190.9, "the_continuum": -57.4, "zero_point_energy": -3.4, "thermal_enthalpy": 2.6, "minus_T_times_entropy": 46.1}, "the_same_rise_by_the_structures'_B3LYP-D4_kJ_per_mol": 186.3}, "rates": [{"celsius": 25, "barrier_by_ωB97M-V_kJ_per_mol": 178.8, "log10_of_the_rate_per_second_with_1_mol_per_L_of_etchant_with_its_parts_together": {"ωB97M-V": -18.5, "PBE0-D3(BJ)": -19.0, "r²SCAN-D4": -17.3, "LC-ωPBE-D3(BJ)": -20.2, "ωB97M-V in C-PCM": -21.7}}, {"celsius": 80, "barrier_by_ωB97M-V_kJ_per_mol": 187.7, "log10_of_the_rate_per_second_with_1_mol_per_L_of_etchant_with_its_parts_together": {"ωB97M-V": -14.9, "PBE0-D3(BJ)": -15.3, "r²SCAN-D4": -13.9, "LC-ωPBE-D3(BJ)": -16.3, "ωB97M-V in C-PCM": -17.5}}], "net_reaction": {"about": "That bond's reaction with the neutral reagent, between separate molecules in the continuum with no explicit water, each at 1 mol/L but for water, which is pure. Against eight measured equilibria, ωB97M-V's net reactions are 28 kJ/mol (109%) too favourable for the four in which HF replaces a borate's OH, and 6 (47%) off on average for the rest. Against the NBS tables (Wagman et al., J. Phys. Chem. Ref. Data 11, Suppl. 2, 1982), ωB97M-V in SMD hydrates a lone HF 14 kJ/mol (43%) too weakly, and a water 4 kJ/mol (16%) too strongly, which by itself makes the side with HF too high.", "smiles": "F + [SiH3][GeH2][SiH3] >> [F][GeH2][SiH3] + [SiH4]", "free_energy_at_25_C_kJ_per_mol": {"ωB97M-V": -35.2, "PBE0-D3(BJ)": -17.0, "r²SCAN-D4": -30.0, "LC-ωPBE-D3(BJ)": -25.3, "CCSD(T)": -23.0, "ωB97M-V in C-PCM": -32.1}, "energy_without_thermal_terms_by_ωB97M-V_kJ_per_mol": -26.7}, "other_saddles_or_held_points": {"about": "These are the structures' own B3LYP-D4 energies, with no thermal terms, above the reactants' complex. None is on the paths above.", "list": [{"between": ["the products' complex", "an intermediate with the bond broken and nothing in its place"], "is_a_saddle": true, "energy_kJ_per_mol": 130.0, "changing_bonds_ang": ["Ge–F 2.34"]}, {"between": ["the reactants' complex", "an intermediate with the bond broken and nothing in its place"], "is_a_saddle": true, "energy_kJ_per_mol": 177.8, "changing_bonds_ang": ["Ge–Si 2.66", "Si–H 1.78", "F–H 1.12", "F–H 1.16", "O–H 1.50"]}, {"between": ["the reactants' complex", "a side reaction's product"], "is_a_saddle": true, "energy_kJ_per_mol": 178.2, "changing_bonds_ang": ["Ge–Si 2.66", "Ge–H 1.87", "Si–O 3.02", "O–H 1.50"]}]}, "starts_in_the_search": 8163, "series": ["Ge–SiH₃, with H or SiH₃ on the centre, in which what changes is the number of SiH₃ groups on the centre", "Ge(SiH₃)–SiH₃, with H or OH on the centre, in which what changes is the number of OH groups on the centre", "Ge(SiH₃)–SiH₃, with H or F on the centre, in which what changes is the number of F groups on the centre", "MH₂ with two M′H₃ groups, one of which leaves, in which what changes is the elements M and M′", "GeH₂(SiH₃)–SiH₃ with each etchant"], "structures_ang": {"the separate cluster": ["Si -1.481 -1.152 -0.720", "Ge -0.502 0.791 0.270", "Si 1.864 0.550 0.514", "H -1.223 -2.344 0.131", "H -2.951 -0.991 -0.875", "H -0.888 -1.396 -2.061", "H -0.806 2.025 -0.609", "H -1.141 1.042 1.655", "H 2.465 1.764 1.126", "H 2.170 -0.618 1.382", "H 2.494 0.328 -0.813"], "the reactants' complex": ["Si 2.148 1.620 0.377", "Ge 0.088 1.109 1.479", "Si -1.693 2.476 0.659", "F 1.721 -1.321 -1.784", "F -0.841 -3.349 0.534", "O 1.450 -2.580 0.553", "O -2.254 -1.449 -0.868", "O -0.350 -0.234 -2.275", "H 3.173 0.574 0.632", "H 2.666 2.920 0.880", "H 1.938 1.740 -1.089", "H 0.258 1.343 2.998", "H -0.275 -0.376 1.282", "H -2.986 2.120 1.300", "H -1.829 2.292 -0.810", "H -1.410 3.910 0.928", "H -1.082 -0.641 -1.724", "H 0.128 -3.025 0.553", "H 1.542 -1.907 1.247", "H 1.605 -2.098 -0.297", "H -1.802 -2.127 -0.321", "H -2.700 -0.870 -0.231", "H 0.823 -0.832 -1.991", "H -0.318 0.705 -2.031"], "saddle 1": ["Si 1.434 0.930 -0.422", "Ge 0.291 0.131 1.520", "Si 2.418 -2.137 1.895", "F -1.016 1.546 1.560", "F 0.685 -2.238 -0.567", "O -2.550 0.982 -0.438", "O -1.829 -1.360 -1.148", "O -1.940 2.558 -2.369", "H 0.593 0.697 -1.620", "H 2.756 0.287 -0.589", "H 1.620 2.395 -0.246", "H -0.753 -0.984 1.496", "H 0.926 0.366 2.899", "H 3.253 -3.315 1.460", "H 1.943 -2.556 3.260", "H 3.461 -1.097 2.197", "H -2.025 1.256 0.374", "H 1.228 -2.064 0.395", "H -2.228 0.035 -0.716", "H -2.302 1.629 -1.196", "H -0.913 -1.648 -0.923", "H -1.901 -1.459 -2.110", "H -2.169 3.486 -2.190", "H -0.980 2.560 -2.519"], "the products' complex": ["Si 2.074 0.740 0.830", "Ge 1.343 -1.236 -0.319", "Si -0.390 -1.197 3.360", "F 0.011 2.513 -1.378", "F 1.791 -0.947 -2.077", "O 0.001 0.843 -3.102", "O -2.297 -0.320 -2.311", "O -2.066 1.245 -0.056", "H 2.712 1.652 -0.147", "H 3.061 0.339 1.863", "H 0.914 1.392 1.482", "H 2.117 -2.529 -0.014", "H -0.171 -1.479 -0.409", "H 0.204 -0.294 4.375", "H 0.682 -1.650 2.434", "H -0.992 -2.381 4.017", "H -1.296 1.757 -0.381", "H -0.848 0.354 -2.913", "H 0.038 1.806 -2.137", "H 0.710 0.201 -2.882", "H -2.148 -1.252 -2.088", "H -2.292 0.155 -1.444", "H -1.734 0.756 0.714", "H -1.422 -0.469 2.582"]}, "run_times": ["search by a learned potential (OrbMol-v2) plus a model of solvation (24 atoms): 754 s on 32 vCPUs (AMD EPYC).", "convergence of saddles, with the descents to their ends, by B3LYP-D4 in C-PCM water, in PySCF, 7 runs (24 atoms): 539 to 1,802 s each on 8 vCPUs (AMD EPYC, Intel Xeon).", "relaxation of the lowest candidates by B3LYP-D4 in C-PCM water, in PySCF, 2 runs (24 atoms): 323 to 423 s each on 8 vCPUs (Intel Xeon).", "vibrations by B3LYP-D4 in C-PCM water, in PySCF, 3 runs (24 atoms): 504 to 643 s each on 16 vCPUs (AMD EPYC, Intel Xeon).", "search by a learned potential (OrbMol-v2) plus a model of solvation, 2 runs (11 to 13 atoms): 19 to 159 s each on 16 vCPUs (AMD EPYC).", "relaxation of the lowest candidates by B3LYP-D4 in C-PCM water, in PySCF, 5 runs (2 to 13 atoms): 12 to 132 s each on 4 vCPUs (AMD EPYC).", "vibrations by B3LYP-D4 in C-PCM water, in PySCF, 5 runs (2 to 13 atoms): 7 to 175 s each on 4 vCPUs (AMD EPYC, Intel Xeon).", "search by a learned potential (OrbMol-v2) plus a model of solvation, 3 runs (2 to 8 atoms): 11 to 25 s each on 4 vCPUs (AMD EPYC).", "def2-TZVPD single points in PySCF, in four functionals in SMD water, and in ωB97M-V also in C-PCM and a vacuum, 8 runs (2 to 24 atoms): 11 to 588 s each on 4 vCPUs (AMD EPYC, Intel Xeon)."]}